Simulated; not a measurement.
{"material": "Bi(0001) on GaPO₄(01−12) (berlinite structure)", "family": "metal films on oxides and halides", "design": {"metal": "Bi(0001)", "substrate": "GaPO4(01-12)"}, "interface": "Bi(0001) on GaPO₄(01−12) (berlinite structure)", "metal_structure": "α-arsenic", "model": "A clean film on a clean face, at 0 K. It is strained to a common cell with at least six of its atoms to a layer, and never to a smaller one or a multiple of that, even where the two lattices match, so it usually meets the face at many different sites. The work of adhesion is the work to part them, or twice the metal's surface energy if that is less. The contact angle follows from it by the Young–Dupré equation.", "method": "r²SCAN+rVV10 with PAW at 450 eV, in the DFT code. The learned potential PET-MAD searched for the face's reconstruction and the film's placing, and DFT relaxed the lowest that it found, with the ceramic's lower half held and the film's outer layers rigid. There is no dipole correction. Each material's crystal and surface energy, and an insulator's band edges, were calculated once beforehand, and aren't among this design's timed runs.", "check_against_measurements": {"summary": "The work of adhesion was compared with published wetting, mostly read at second hand (Harding 1970, Ogino 1973, Li 1992, Gladkikh 2015, and others). Nearly all is of liquid drops, whose works were divided by 0.78, the median ratio of the liquids' measured tensions to the calculated surface energies. On 46 pairs, changes were 0.73 J/m² off, against 0.84 for predicting none, but changes of substrate alone were no better than predicting none, and Fe, Co and Ni on silica came out about 1 J/m² too low. So the least change is supported only for a change of metal. A single contact angle, fitted to all pairs, does better, at 0.60. Pairs that reacted in the laboratory were left out, though some are allowed here, such as Ti on MgO. The angle was not scored, and the height and the barrier are unchecked. Three pairs that were found later, on Y₂O₃ and BaTiO₃, were missed by 0.4 to 0.6 J/m², and leave those figures nearly as they are. Only 16 of the listed crystals were compared, so the rest are unchecked, as are films of Sb, Bi and compounds.", "properties": {"work of adhesion": {"bar": "missed, with an error in a change of 0.73 J/m² where at most 0.45 was allowed, and 73% of signs right where 80% were needed", "least_change_taken_as_resolved": "0.8 J/m²"}}, "failed": {"a work of adhesion's change between two substrates": "an error in a change of 0.68 J/m², against a bar of 0.45 and 0.60 for predicting no change"}}, "known_limit": "The work to part is the strained film's, while the metal's surface energy is the unstrained one. The contact angle, the cap on the work of adhesion and any interface energy therefore mix the two, and may be biased where the strain changes the film's area by over 5%, as it does in this cell. The size of that bias wasn't calculated.", "warnings": ["To fit the cell, the film is strained by over 7% in one direction, far more than a thick film would hold. The work to part is that strained film's, while the metal's surface energy, which sets the contact angle and caps the work of adhesion, is the unstrained one.", "There is no spin–orbit coupling, which weakens the bonds of metallic bismuth, and lowers the conduction edge of a compound of lead or bismuth."], "caution": "Some of these results are doubtful; see the notes after them.", "work_of_adhesion_J_per_m2": 0.32, "work_to_part_J_per_m2": 0.32, "work_to_part_before_sides_relax_J_per_m2": 0.62, "work_to_part_by_PET_MAD_J_per_m2": 0.15, "given_back_as_sides_relax_J_per_m2": {"film": 0.02, "ceramic": 0.28}, "contact_angle_degrees": 88, "metal_surface_energy_J_per_m2": 0.31, "ceramic_surface_energy_mean_of_both_faces_J_per_m2": 1.03, "first_layer_above_highest_ceramic_atom_angstrom": 2.07, "first_layer_to_nearest_ceramic_atom": {"Bi–O": {"least_angstrom": 2.71, "mean_angstrom": 3.22, "film_atoms": 7, "film_atoms_near_the_least": 3, "near_means_within_angstrom": 0.35}, "Bi–Ga": {"least_angstrom": 2.76, "mean_angstrom": 3.93, "film_atoms": 7, "film_atoms_near_the_least": 1, "near_means_within_angstrom": 0.35}, "Bi–P": {"least_angstrom": 3.56, "mean_angstrom": 4.04, "film_atoms": 7, "film_atoms_near_the_least": 2, "near_means_within_angstrom": 0.35}}, "in_the_top_angstrom_of_a_cell_of_the_bare_face": "5 O", "area_angstrom2": 134.3, "film_principal_strains": [0.096, -0.0111], "angle_as_laid_between_film_shortest_in_plane_bond_and_face_shortest_repeat_degrees": 0.0, "k_mesh": [5, 1, 1], "electron_barrier_with_HSE06_edges_eV": 2.26, "ceramic_HSE06_gap_on_its_mesh_eV": 6.73, "barrier_range_over_the_middle_atoms_eV": 1.08, "barrier_definition": "The bulk's HSE06 conduction edge, lined up on the electrostatic potential at the slab's middle atoms, less the slab's r²SCAN+rVV10 Fermi level. The range is the span of those atoms' line-ups. That span is between single sites of a thin, relaxed slab, and isn't the mean's error. In 173 test designs the innermost atoms alone moved the mean by at most about 0.25 eV.", "bulk_HSE06_and_r2SCAN_edges_seconds_on_16_CPUs": 39, "crystals": ["GaPO₄ is indexed in P3121, with a = 4.845 Å, c = 11.027 Å, as DFT relaxed it. It started from the Crystallography Open Database's entry 1518035, which PET-MAD relaxed first.", "Bi is indexed in R-3m, with a = 4.521 Å, c = 12.034 Å, as DFT relaxed it. It started from the Crystallography Open Database's entry 9009658, which PET-MAD relaxed first."], "structure_relaxed_by_PET_MAD": {"cell_angstrom": [[4.845, 0.0, 0.0], [0.0, 27.714, 0.0], [0.0, 0.0, 32.201]], "elements": ["O", "O", "O", "O", "O", "O", "O", "O", "Ga", "Ga", "P", "P", "O", "O", "O", "O", "Ga", "Ga", "P", "P", "O", "O", "O", "O", "P", "P", "Ga", "Ga", "O", "O", "O", "O", "O", "O", "O", "O", "O", "O", "O", "O", "O", "O", "O", "O", "Ga", "Ga", "P", "P", "O", "O", "O", "O", "Ga", "Ga", "P", "P", "O", "O", "O", "O", "P", "P", "Ga", "Ga", "O", "O", "O", "O", "O", "O", "O", "O", "O", "O", "O", "O", "O", "O", "O", "O", "Ga", "Ga", "P", "P", "O", "O", "O", "O", "Ga", "Ga", "P", "P", "O", "O", "O", "O", "P", "P", "Ga", "Ga", "O", "O", "O", "O", "O", "O", "O", "O", "Bi", "Bi", "Bi", "Bi", "Bi", "Bi", "Bi", "Bi", "Bi", "Bi", "Bi", "Bi", "Bi", "Bi", "Bi", "Bi", "Bi", "Bi", "Bi", "Bi", "Bi", "Bi", "Bi", "Bi", "Bi", "Bi", "Bi", "Bi", "Bi", "Bi", "Bi", "Bi", "Bi", "Bi", "Bi", "Bi", "Bi", "Bi", "Bi", "Bi", "Bi", "Bi"], "positions_angstrom": [[3.423, 12.635, 5.5], [3.423, 26.492, 5.5], [2.491, 5.379, 5.709], [2.491, 19.236, 5.709], [3.351, 7.735, 6.13], [3.351, 21.592, 6.13], [0.711, 1.066, 6.092], [0.711, 14.922, 6.092], [3.597, 4.092, 6.609], [3.597, 17.949, 6.609], [2.58, 11.627, 6.325], [2.58, 25.484, 6.325], [2.189, 10.275, 5.687], [2.189, 24.132, 5.687], [2.703, 2.506, 6.592], [2.703, 16.363, 6.592], [4.74, 13.369, 6.599], [4.74, 27.226, 6.599], [2.809, 6.449, 6.788], [2.809, 20.306, 6.788], [3.576, 11.097, 7.419], [3.576, 24.954, 7.419], [0.46, 3.511, 6.568], [0.46, 17.368, 6.568], [1.225, 2.236, 6.932], [1.225, 16.093, 6.932], [3.256, 9.304, 7.031], [3.256, 23.161, 7.031], [1.346, 12.3, 6.93], [1.346, 26.157, 6.93], [3.885, 5.675, 7.597], [3.885, 19.532, 7.597], [1.622, 6.862, 7.692], [1.622, 20.718, 7.692], [3.688, 13.845, 8.04], [3.688, 27.702, 8.04], [1.105, 1.915, 8.437], [1.105, 15.772, 8.437], [3.729, 8.66, 8.71], [3.729, 22.516, 8.71], [0.649, 10.251, 9.437], [0.649, 24.108, 9.437], [3.189, 3.619, 9.442], [3.189, 17.476, 9.442], [1.326, 6.473, 9.5], [1.326, 20.329, 9.5], [3.752, 13.405, 9.506], [3.752, 27.262, 9.506], [3.016, 12.082, 9.761], [3.016, 25.939, 9.761], [0.376, 4.962, 9.894], [0.376, 18.819, 9.894], [2.193, 2.157, 9.899], [2.193, 16.014, 9.899], [4.608, 9.086, 9.899], [4.608, 22.942, 9.899], [0.376, 13.209, 9.904], [0.376, 27.066, 9.904], [3.0, 6.074, 10.149], [2.997, 19.929, 10.155], [3.767, 4.774, 10.309], [3.767, 18.631, 10.31], [1.325, 11.696, 10.341], [1.326, 25.556, 10.341], [3.171, 0.683, 10.399], [3.174, 14.54, 10.406], [0.691, 7.949, 10.305], [0.692, 21.805, 10.306], [3.721, 9.416, 11.12], [3.724, 23.266, 11.125], [1.101, 2.378, 11.375], [1.086, 16.228, 11.362], [3.727, 4.365, 11.826], [3.724, 18.218, 11.826], [1.596, 11.321, 12.146], [1.59, 25.178, 12.148], [3.922, 12.349, 12.23], [3.91, 26.22, 12.244], [1.133, 6.183, 12.079], [1.12, 20.046, 12.096], [3.762, 8.856, 12.864], [3.758, 22.702, 12.868], [1.291, 2.019, 12.857], [1.288, 15.871, 12.842], [0.5, 0.783, 13.287], [0.498, 14.637, 13.277], [2.841, 7.379, 13.513], [2.833, 21.228, 13.532], [0.267, 4.79, 12.96], [0.264, 18.64, 12.96], [2.79, 11.654, 13.052], [2.783, 25.508, 13.057], [2.77, 1.731, 13.158], [2.77, 15.59, 13.134], [0.628, 8.408, 13.327], [0.608, 22.245, 13.379], [1.342, 7.051, 13.349], [1.336, 20.895, 13.379], [3.653, 0.137, 13.118], [3.654, 13.997, 13.062], [0.874, 3.248, 13.698], [0.875, 17.097, 13.687], [3.253, 10.369, 13.766], [3.249, 24.217, 13.759], [2.534, 12.784, 14.096], [2.524, 26.618, 14.123], [0.738, 6.062, 14.394], [0.75, 19.882, 14.414], [7.258, 36.198, 17.06], [5.182, 32.21, 17.112], [7.945, 28.314, 17.076], [5.834, 24.361, 16.957], [8.58, 20.404, 17.018], [6.552, 16.42, 17.025], [4.496, 40.165, 17.022], [4.746, 37.524, 18.543], [7.498, 33.556, 18.582], [5.44, 29.563, 18.616], [8.164, 25.622, 18.493], [6.057, 21.724, 18.495], [8.871, 17.747, 18.526], [6.826, 41.479, 18.52], [7.417, 38.618, 21.077], [5.341, 34.659, 21.077], [8.109, 30.7, 21.077], [6.033, 26.741, 21.077], [8.802, 22.782, 21.077], [6.725, 18.823, 21.077], [4.649, 14.864, 21.077], [7.648, 35.979, 22.69], [5.572, 32.02, 22.69], [8.34, 28.061, 22.69], [6.264, 24.102, 22.69], [9.032, 20.143, 22.69], [6.956, 16.184, 22.69], [4.88, 39.938, 22.69], [5.11, 37.299, 25.088], [7.879, 33.34, 25.088], [5.802, 29.381, 25.088], [8.571, 25.422, 25.088], [6.494, 21.462, 25.088], [9.263, 17.503, 25.088], [7.187, 41.258, 25.088], [7.417, 38.618, 26.701], [5.341, 34.659, 26.701], [8.109, 30.7, 26.701], [6.033, 26.741, 26.701], [8.802, 22.782, 26.701], [6.725, 18.823, 26.701], [4.649, 14.864, 26.701]]}, "structure_relaxed_by_DFT": {"cell_angstrom": [[4.845, 0.0, 0.0], [0.0, 27.714, 0.0], [0.0, 0.0, 32.201]], "elements": ["O", "O", "O", "O", "O", "O", "O", "O", "Ga", "Ga", "P", "P", "O", "O", "O", "O", "Ga", "Ga", "P", "P", "O", "O", "O", "O", "P", "P", "Ga", "Ga", "O", "O", "O", "O", "O", "O", "O", "O", "O", "O", "O", "O", "O", "O", "O", "O", "Ga", "Ga", "P", "P", "O", "O", "O", "O", "Ga", "Ga", "P", "P", "O", "O", "O", "O", "P", "P", "Ga", "Ga", "O", "O", "O", "O", "O", "O", "O", "O", "O", "O", "O", "O", "O", "O", "O", "O", "Ga", "Ga", "P", "P", "O", "O", "O", "O", "Ga", "Ga", "P", "P", "O", "O", "O", "O", "P", "P", "Ga", "Ga", "O", "O", "O", "O", "O", "O", "O", "O", "Bi", "Bi", "Bi", "Bi", "Bi", "Bi", "Bi", "Bi", "Bi", "Bi", "Bi", "Bi", "Bi", "Bi", "Bi", "Bi", "Bi", "Bi", "Bi", "Bi", "Bi", "Bi", "Bi", "Bi", "Bi", "Bi", "Bi", "Bi", "Bi", "Bi", "Bi", "Bi", "Bi", "Bi", "Bi", "Bi", "Bi", "Bi", "Bi", "Bi", "Bi", "Bi"], "positions_angstrom": [[3.423, 12.635, 5.5], [3.423, 26.492, 5.5], [2.491, 5.379, 5.709], [2.491, 19.236, 5.709], [3.351, 7.735, 6.13], [3.351, 21.592, 6.13], [0.711, 1.066, 6.092], [0.711, 14.922, 6.092], [3.597, 4.092, 6.609], [3.597, 17.949, 6.609], [2.58, 11.627, 6.325], [2.58, 25.484, 6.325], [2.189, 10.275, 5.687], [2.189, 24.132, 5.687], [2.703, 2.506, 6.592], [2.703, 16.363, 6.592], [4.74, 13.369, 6.599], [4.74, 27.226, 6.599], [2.809, 6.449, 6.788], [2.809, 20.306, 6.788], [3.576, 11.097, 7.419], [3.576, 24.954, 7.419], [0.46, 3.511, 6.568], [0.46, 17.368, 6.568], [1.225, 2.236, 6.932], [1.225, 16.093, 6.932], [3.256, 9.304, 7.031], [3.256, 23.161, 7.031], [1.346, 12.3, 6.93], [1.346, 26.157, 6.93], [3.885, 5.675, 7.597], [3.885, 19.532, 7.597], [1.622, 6.862, 7.692], [1.622, 20.718, 7.692], [3.688, 13.845, 8.04], [3.688, 27.702, 8.04], [1.105, 1.915, 8.437], [1.105, 15.772, 8.437], [3.729, 8.66, 8.71], [3.729, 22.516, 8.71], [0.649, 10.251, 9.437], [0.649, 24.108, 9.437], [3.189, 3.619, 9.442], [3.189, 17.476, 9.442], [1.326, 6.473, 9.5], [1.326, 20.329, 9.5], [3.752, 13.405, 9.506], [3.752, 27.262, 9.506], [3.016, 12.082, 9.761], [3.016, 25.939, 9.761], [0.376, 4.962, 9.894], [0.376, 18.819, 9.894], [2.193, 2.157, 9.899], [2.193, 16.014, 9.899], [4.608, 9.086, 9.899], [4.608, 22.942, 9.899], [0.376, 13.209, 9.904], [0.376, 27.066, 9.904], [3.007, 6.083, 10.12], [3.0, 19.929, 10.134], [3.763, 4.773, 10.308], [3.767, 18.632, 10.315], [1.322, 11.698, 10.346], [1.331, 25.56, 10.368], [3.164, 0.692, 10.344], [3.168, 14.542, 10.376], [0.704, 7.958, 10.288], [0.7, 21.807, 10.285], [3.72, 9.418, 11.108], [3.699, 23.265, 11.091], [1.182, 2.43, 11.393], [1.061, 16.195, 11.332], [3.707, 4.38, 11.814], [3.717, 18.22, 11.82], [1.584, 11.319, 12.137], [1.35, 25.067, 12.125], [3.896, 12.39, 12.256], [3.169, 26.575, 12.927], [1.111, 6.15, 12.02], [1.097, 20.06, 12.035], [3.773, 8.847, 12.86], [3.723, 22.82, 12.864], [1.356, 1.987, 12.866], [1.278, 15.876, 12.822], [0.552, 0.739, 13.197], [0.487, 14.655, 13.29], [2.857, 7.337, 13.384], [2.824, 21.274, 13.428], [0.274, 4.742, 12.939], [0.251, 18.678, 12.964], [2.774, 11.654, 13.051], [2.191, 25.461, 13.378], [2.822, 1.775, 13.218], [2.762, 15.58, 13.083], [0.654, 8.4, 13.251], [0.579, 22.276, 13.302], [1.349, 7.03, 13.272], [1.332, 20.944, 13.294], [3.747, 0.292, 13.934], [3.645, 13.994, 13.206], [0.838, 3.21, 13.694], [0.886, 17.122, 13.637], [3.248, 10.362, 13.737], [3.059, 24.208, 13.78], [2.478, 12.751, 14.117], [1.347, 25.829, 14.562], [0.761, 6.068, 14.338], [0.786, 19.927, 14.351], [7.501, 35.791, 16.68], [5.319, 31.868, 16.698], [8.108, 27.814, 16.645], [6.072, 23.846, 16.399], [8.756, 19.864, 16.743], [6.88, 15.884, 16.676], [4.82, 39.73, 16.596], [5.01, 37.094, 18.167], [7.674, 33.152, 18.22], [5.537, 29.207, 18.116], [8.436, 25.017, 17.988], [6.268, 21.218, 18.156], [9.2, 17.173, 18.196], [7.168, 40.94, 18.172], [7.534, 38.248, 20.477], [5.458, 34.289, 20.477], [8.226, 30.33, 20.477], [6.15, 26.371, 20.477], [8.918, 22.412, 20.477], [6.842, 18.453, 20.477], [4.766, 14.494, 20.477], [7.765, 35.609, 22.09], [5.689, 31.65, 22.09], [8.457, 27.691, 22.09], [6.381, 23.732, 22.09], [9.149, 19.773, 22.09], [7.073, 15.814, 22.09], [4.996, 39.568, 22.09], [5.227, 36.929, 24.488], [7.996, 32.97, 24.488], [5.919, 29.011, 24.488], [8.688, 25.052, 24.488], [6.611, 21.092, 24.488], [9.38, 17.133, 24.488], [7.304, 40.888, 24.488], [7.534, 38.248, 26.101], [5.458, 34.289, 26.101], [8.226, 30.33, 26.101], [6.15, 26.371, 26.101], [8.918, 22.412, 26.101], [6.842, 18.453, 26.101], [4.766, 14.494, 26.101]]}, "notes_on_the_results": {"warnings": ["The ceramic's top, from which the height is taken, is at its highest O, and 0.20 Å above the bare face's. Of the atoms in its outer 1 Å, 1 of 10 O has risen by 0.46 Å, 1 of 1 Ga has risen by 0.79 Å and 1 of 1 P has risen by 0.33 Å. The rest have kept their heights within 0.1 Å."]}, "run_times": ["search of a film's placings with PET-MAD (150 atoms): 120 s on 16 vCPUs (AMD EPYC).", "r²SCAN+rVV10 relaxation of a slab, 5 runs (42 to 150 atoms): 63 to 1,996 s each on 16 vCPUs (AMD EPYC).", "r²SCAN+rVV10 levels of a slab (150 atoms): 90 s on 16 vCPUs (AMD EPYC)."]}